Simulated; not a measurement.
{"formula": "C16H22Ce2O14P4", "space_group": "P-1", "property": "band gap", "method": {"name": "HSE06, without phonons or spin–orbit coupling", "program": "dft", "known_error": "We have no test on such magnets, and in our tests on 44 magnetic insulators of 3d metals HSE06 missed the measured gap by 0.7 eV on average."}, "notes": ["Coordinates of k are in the reciprocal axes of the conventional cell.", "The remaining notes are on the crystal's structure and ground state.", "r²SCAN leaves the 4f electron of trivalent Ce at the Fermi level, which can make an insulator a metal. A partly filled 4f shell has several states in r²SCAN, and a calculation can end in one that is up to 0.1 eV per atom above the lowest.", "r²SCAN+rVV10 can choose the wrong magnetic order, or give one to a crystal that really has none."], "caution": "The crystal's structure or ground state is in some doubt; see the notes after the results.", "values": {"band_gap_eV": 3.83, "gap_type": "direct", "valence_top_at": "zone-boundary point k = (0, 0, 0.5)", "conduction_bottom_at": "zone-boundary point k = (0, 0, 0.5)", "least_direct_gap_eV": 3.83}, "structure": {"cell": {"a": 5.622, "b": 9.495, "c": 11.543, "alpha": 73.69, "beta": 80.5, "gamma": 78.71}, "sites": [["Ce", "2i", 0.1463, 0.1854, 0.4884], ["H", "2i", 0.0976, 0.6865, 0.2016], ["H", "2i", 0.1571, 0.721, 0.8522], ["H", "2i", 0.1989, 0.2351, 0.8366], ["H", "2i", 0.2158, 0.0357, 0.1577], ["H", "2i", 0.33, 0.4748, 0.1256], ["H", "2i", 0.3342, 0.6905, 0.3662], ["H", "2i", 0.3566, 0.8545, 0.3604], ["H", "2i", 0.3919, 0.3394, 0.9651], ["H", "2i", 0.4282, 0.8857, 0.0185], ["H", "2i", 0.4352, 0.7631, 0.8719], ["H", "2i", 0.4778, 0.5754, 0.6706], ["C", "2i", 0.0341, 0.4209, 0.9107], ["C", "2i", 0.0735, 0.34, 0.8136], ["C", "2i", 0.1196, 0.021, 0.0887], ["C", "2i", 0.1238, 0.9137, 0.9195], ["C", "2i", 0.1855, 0.486, 0.0703], ["C", "2i", 0.2189, 0.409, 0.9815], ["C", "2i", 0.2396, 0.9363, 0.0096], ["C", "2i", 0.2566, 0.8134, 0.8416], ["P", "2i", 0.1949, 0.4491, 0.6699], ["P", "2i", 0.322, 0.8795, 0.6786], ["O", "2i", 0.0398, 0.6003, 0.6407], ["O", "2i", 0.0829, 0.9245, 0.6186], ["O", "2i", 0.2253, 0.3582, 0.5788], ["O", "2i", 0.2394, 0.7866, 0.3713], ["O", "2i", 0.4548, 0.0152, 0.6361], ["O", "2i", 0.4606, 0.4676, 0.6882], ["O", "2i", 0.49, 0.7474, 0.6415]], "relaxed_in": "r²SCAN+rVV10", "starting_structure": "a measured one from the Crystallography Open Database"}, "ground_state": {"method": "r²SCAN+rVV10", "program": "dft", "energy_above_hull_meV_per_atom": 93, "band_gap_eV": 1.15, "magnetic_order": "ferromagnetic", "kind_of_order_is_decided_in_this_method": false}, "notes_on_the_results": {"notes": ["Both edges belong to the majority spin.", "The valence bands are as high at the zone-boundary point k = (0.5, 0, 0), to within 0.01 eV.", "The remaining notes are on the crystal's structure and ground state.", "The magnetic order is undecided, since the lowest states are too close to rank with confidence."]}, "run_times": {"this_property": ["HSE06 single point with band energies (58 atoms, 16 k-points, bands at 4 k-points, spin-polarised): 23 min on 32 vCPUs (AMD EPYC)."]}}